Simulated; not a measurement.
{"formula": "CrTe", "space_group": "P6_3/mmc", "property": "magnetic ground state among collinear orders", "method": {"name": "r²SCAN", "program": "dft", "known_error": "On metals of V to Ni other than oxides and halides in our tests, it told rightly whether a magnet has a net moment or is an antiferromagnet in 82 of 96, made strong magnets' net moments 14% too large on average, and gave moments to 13 of 22 that have no magnetic order."}, "notes": ["The moments are spins alone, and a site's is that within a sphere whose radius is about 0.4 of its atom's shortest bond.", "The values with spin–orbit coupling rest on a further run, with no atom moved and the spins started along c. All the others leave it out.", "The polarisation is averaged over about 0.1 eV.", "r²SCAN can give a metal moments that are too large, or that the real one lacks, and can choose the wrong order.", "r²SCAN's large moments on Cr made several metals' volumes over 5% too large in our tests.", "r²SCAN puts the magnetic metals Cr, Fe and Co too low in energy beside many of their compounds, so this crystal's energy above the hull may be too high."], "caution": "Some of these results are doubtful; see the notes after them.", "values": {"magnetic_order": "ferromagnetic", "kind_of_order_is_decided_in_this_method": true, "net_moment_μB_per_formula_unit": 4.0, "magnetisation_T": 0.98, "site_moments_μB": {"Cr": 3.86, "Te": -0.15}, "spin_polarisation_at_fermi_level_percent": 100, "whole_band_gap_of_the_insulating_spin_eV": 1.06, "with_spin_orbit": {"sizes_of_spin_moments_μB": {"Cr": 3.86, "Te": 0.15}, "net_spin_moment_μB_per_formula_unit": 4.0}, "without_it_on_the_same_k_points": {"sizes_of_spin_moments_μB": {"Cr": 3.86, "Te": 0.16}, "net_spin_moment_μB_per_formula_unit": 4.0}, "list_of_orders": [{"order": "parallel spins", "energy_meV_per_magnetic_atom": 0}, {"order": "spins opposed in all of the Cr–Cr pairs at 3.22 Å, half at 4.12 Å, 1/3 at 5.23 Å and none at 7.13 Å", "energy_meV_per_magnetic_atom": 87}, {"order": "spins opposed in none of the Cr–Cr pairs at 3.22 Å, half at 4.12 Å, 1/3 at 5.23 Å and all at 7.13 Å", "energy_meV_per_magnetic_atom": 88}, {"order": "spins opposed in all of the Cr–Cr pairs at 3.22 Å, half at 4.12 Å, 1/3 at 5.23 Å and all at 7.13 Å", "energy_meV_per_magnetic_atom": 92}]}, "measured": ["The measured magnetic order is ferromagnetic, at 2 K, by vibrating-sample magnetometry, on a bulk crystal (Wu et al., Nature Communications, 2021).", "A real order can be non-collinear, or repeat over a longer distance than any of the few arrangements that are calculated.", "Measured: ordered moment 2.45 μB (NiAs type, for Cr).", "Measured: saturation magnetisation 0.31 T (hexagonal pyrrhotite structure, 298 K).", "Measured: saturation magnetisation 0.302 T (298 K).", "Measured: saturation moment per atom 1.2 μB (extrapolated to 0 K).", "Measured: saturation moment per atom 1.2 μB (hexagonal pyrrhotite structure, 0 K)."], "structure": {"cell": {"a": 4.127, "c": 6.44}, "sites": [["Cr", "2a", 0, 0, 0], ["Te", "2c", "1/3", "2/3", 0.25]], "relaxed_in": "r²SCAN", "starting_structure": "a calculated one from the Materials Project"}, "ground_state": {"method": "r²SCAN", "program": "dft", "energy_above_hull_meV_per_atom": 29}, "notes_on_the_results": {"notes": ["By their coarse meshes of k-points, the list's energies can be several meV off.", "The crystal's relaxation began in space group Pnma with 8 atoms in the primitive cell, and ended within 0.03 Å of the higher symmetry of space group P6_3/mmc.", "This is the lowest state found from 15 collinear starts. The list's distances and energies, per Cr, are from rougher runs with fewer k-points, on the structure relaxed from parallel spins. With the two compared states relaxed and with the full k-points, the best other state of short period lies 90 meV per Cr higher. An order that turns over less often, as with two layers up and two down, lies closer to parallel spins, at +78 meV per Cr with the full k-points, but isn't counted as the best other state. The list leaves out further states, from +93 up.", "It is a half-metal, with its gap in the minority spin."]}}